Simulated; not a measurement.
{"formula": "FeZrCl6", "space_group": "C2/c", "property": "Bader charges", "method": {"name": "r²SCAN+U+rVV10 (U = 2.5 eV on Fe), with Bader's analysis of the density", "program": "our DFT code", "known_error": "In our tests on over 100 crystals, our DFT code's and VASP's mean charges of an element differed by 0.01 e in the median, and by about 0.3 e at most, in perchlorates, where our DFT code's match a calculation with all the electrons."}, "notes": ["A Bader charge is not an oxidation state: in a salt it's usually smaller, and in an alloy it also counts how the atoms share the space.", "Our own script averages the atoms' charges, and gives any maximum of the density on a bond between two like atoms of a non-metal or metalloid to those atoms.", "The remaining notes are on the crystal's structure and ground state.", "The crystal's structure is within 0.1 Å of space group P-31c.", "In our tests on five chlorides and bromides, the gap in r²SCAN with a U was up to 1.5 eV too narrow.", "r²SCAN+U+rVV10 can choose the wrong magnetic order, or give one to a crystal that really has none.", "With a U, an order of the d orbitals can distort a crystal far more than it really does."], "caution": "The crystal's structure or ground state is in some doubt; see the notes after the results.", "values": {"mean_charges_e": {"Fe": 1.37, "Zr": 2.46, "Cl": -0.64}, "mean_basin_volumes_Å3": {"Fe": 10.8, "Zr": 11.6, "Cl": 29.5}}, "structure": {"cell": {"a": 6.286, "b": 10.877, "c": 11.71, "beta": 90.19}, "sites": [["Fe", "4e", 0, 0.0005, 0.25], ["Zr", "4e", 0, 0.3366, 0.25], ["Cl", "8f", 0.1466, 0.1677, 0.3698], ["Cl", "8f", 0.1738, 0.49, 0.3731], ["Cl", "8f", 0.175, 0.1577, 0.8698]], "relaxed_in": "r²SCAN+U+rVV10 (U = 2.5 eV on Fe)", "starting_structure": "a measured one from the Crystallography Open Database"}, "ground_state": {"method": "r²SCAN+U+rVV10", "program": "our DFT code", "energy_above_hull_meV_per_atom": 0, "magnetic_order": "antiferromagnetic", "kind_of_order_is_decided_in_this_method": false}, "notes_on_the_results": {"notes": ["The remaining notes are on the crystal's structure and ground state.", "The crystal's relaxation began in space group P-31c with 16 atoms in the primitive cell, and didn't keep that symmetry.", "The magnetic order is undecided, since the lowest states are too close to rank with confidence.", "The gap depends on the order: in r²SCAN+U+rVV10 and on the same k-points, another state, with a net moment of 4.0 μB per formula unit, has a gap that is 0.06 eV narrower."]}, "run_times": {"this_property": ["Our DFT code, r²SCAN+U+rVV10 single point with Bader charges (16 atoms, 108 k-points, spin-polarised): 71 s on 16 vCPUs (AMD EPYC)."]}}